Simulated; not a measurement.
{"formula": "GaCrSe3", "space_group": "Cmc2_1", "property": "magnetic ground state among collinear orders", "method": {"name": "r²SCAN+rVV10", "program": "dft", "known_error": "On insulators without a U in our tests, it told rightly whether a magnet has a net moment or is an antiferromagnet in 124 of 135, missed measured ordered moments by 0.4 μB on average, and gave an order to 9 of 22 that really have none. Its competing phases and elements may have used any of our builds. Put on one zero, their energies agreed within 0.13 meV per atom in nine of ten, but about one magnetic run in fifty ended in another state."}, "notes": ["The moments are spins alone, and a site's is that within a sphere whose radius is about 0.4 of its atom's shortest bond.", "A label such as Se1 counts that element's sites, in the structure's order.", "Without a U, the gap in r²SCAN+rVV10 of a compound with moments on an open d shell can be several times too narrow."], "caution": "Some of these results are doubtful; see the notes after them.", "structure": {"cell": {"a": 3.768, "b": 19.269, "c": 6.153}, "sites": [["Ga", "4a", 0, 0.1202, 0], ["Cr", "4a", 0, 0.3289, 0.0662], ["Se", "4a", 0, 0.1071, 0.3806], ["Se", "4a", 0, 0.2279, 0.7922], ["Se", "4a", 0, 0.4343, 0.3252]], "relaxed_in": "r²SCAN+rVV10", "starting_structure": "a calculated one from the Alexandria database"}, "values": {"magnetic_order": "antiferromagnetic", "kind_of_order_is_decided_in_this_method": true, "net_moment_μB_per_formula_unit": 0.0, "site_moments_μB": {"Cr": [2.91, -2.91], "Se1": [0.08, -0.08], "Se2": [0.08, -0.08, 0.03, -0.03], "Se3": [0.05, -0.05]}, "list_of_orders": [{"order": "the ground state's order (spins opposed in none of the Cr–Cr pairs at 3.77 Å, half at 4.72 Å and half at 7.28 Å)", "energy_meV_per_magnetic_atom": -3.8}, {"order": "parallel spins", "energy_meV_per_magnetic_atom": 0}, {"order": "spins opposed in none of the Cr–Cr pairs at 3.77 Å, none at 4.72 Å and all at 7.28 Å", "energy_meV_per_magnetic_atom": 0.8}, {"order": "spins opposed in none of the Cr–Cr pairs at 3.77 Å, all at 4.72 Å and none at 7.28 Å", "energy_meV_per_magnetic_atom": 10.6}, {"order": "spins opposed in all of the Cr–Cr pairs at 3.77 Å, half at 4.72 Å and half at 7.28 Å", "energy_meV_per_magnetic_atom": 33}]}, "ground_state": {"method": "r²SCAN+rVV10", "program": "dft", "energy_above_hull_meV_per_atom": 8}, "notes_on_the_results": {"notes": ["By their coarse meshes of k-points, the list's energies can be several meV off.", "The crystal lies 8 meV per atom above another structure of this formula, a measured one (COD 1540345) in space group Pnma.", "Spins are parallel out to 3.77 Å, and opposed in half of the Cr–Cr pairs at 4.72 Å and in all at 6.15 Å. The spins form (001) layers 3.1 Å apart, two up and two down.", "This is the lowest state found from nine collinear starts. The list's distances and energies, per Cr, are from rougher runs with fewer k-points, on the structure relaxed from parallel spins. With the two compared states relaxed and with the full k-points, this state lies 4.5 meV per Cr below parallel spins. The list leaves out further states, from +12.1 up.", "In its magnetic order, a distortion shifts atoms by up to 0.01 Å, which is averaged out in the structure that is given."]}}